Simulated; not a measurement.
{"formula": "Hg9(AsO4)4", "space_group": "R3c", "property": "refractive index and optical absorption", "method": {"name": "r²SCAN by independent particles, moved to HSE06's gap, without excitons, local fields, phonons or spin–orbit coupling", "program": "dft", "known_error": "In our tests on 54 crystals with direct gaps over 1.2 eV, it missed the refractive index measured below the gap by 3% on average, while Abbe numbers were about a quarter too high, and absorption near the edge was often only half the measured."}, "notes": ["Local fields, which are strong in a molecule or a molecular ion, would lower the index most along its bonds, and can halve the birefringence. If p, d or f levels of Hg form a band edge, spin–orbit coupling mixes them, which can brighten a weak or forbidden transition, though not one that parity forbids, and can shrink the spread between polarisations.", "The onsets share the error of HSE06's gap. In our tests on 150 semiconductors to which it gave 1 to 4 eV, HSE06 missed the measured gap by 0.3 eV on average, and was up to about 1 eV too narrow in ionic ones.", "Coordinates of k are in the reciprocal axes of the conventional cell.", "The remaining notes are on the crystal's structure and ground state.", "The gap in r²SCAN is typically 20 to 30% too narrow, by our tests."], "values": {"refractive_index_at_long_wavelengths": 2.24, "electronic_permittivity": 5.03, "refractive_index_at_589_nm": 2.38, "refractive_index_at_589_nm_by_polarisation": {"across c": 2.31, "along c": 2.52}, "birefringence_at_long_wavelengths": 0.148, "birefringence_at_589_nm": 0.21, "abbe_number": 11, "onset_of_direct_absorption_at_1_per_μm_eV": 3.17, "onset_above_band_gap_eV": 0.11, "onset_of_direct_absorption_at_10_per_μm_eV": 3.27, "direct_absorption_at_589_nm_per_μm": 0, "efficiency_of_an_ideal_solar_cell_0.5_μm_thick_by_direct_absorption_percent": 3.0}, "structure": {"cell": {"a": 16.736, "c": 10.958}, "sites": [["Hg", "18b", 0.0314, 0.2089, 0], ["Hg", "18b", 0.0636, 0.4952, 0.4406], ["Hg", "18b", 0.1653, 0.0582, 0.7981], ["As", "6a", 0, 0, 0.0836], ["As", "18b", 0.0933, 0.4073, 0.1672], ["O", "6a", 0, 0, 0.4319], ["O", "18b", 0.0078, 0.0978, 0.1457], ["O", "18b", 0.0117, 0.2972, 0.1349], ["O", "18b", 0.0452, 0.4649, 0.235], ["O", "18b", 0.1409, 0.4669, 0.0377], ["O", "18b", 0.1722, 0.4033, 0.2626]], "relaxed_in": "r²SCAN", "starting_structure": "a calculated one from the Materials Project"}, "ground_state": {"method": "r²SCAN", "program": "dft", "energy_above_hull_meV_per_atom": 1, "magnetic_order": "none"}, "notes_on_the_results": {"notes": ["Every transition is moved up by 0.77 eV, which makes the least direct gap 3.09 eV, as in HSE06. That is also its band gap, to within 0.02 eV.", "The transition across r²SCAN's least direct gap, at a point near k = (0.92, 0, 0.17), is weak: its Kane energy 2|p|²/m is 0.05 eV, as a mean over polarisations (0.08 across c and 0.00 along c). That is summed over the 2 transitions within about 0.03 eV of the lowest. The first transition at that point whose mean Kane energy is 1 eV or more lies 0.21 eV higher.", "Some polarisation reaches 1 per μm at 3.16 eV, and at 3.26 eV all of them do, a spread of 0.10 eV. By axis, it is first reached at 3.26 eV across c and 3.16 eV along c.", "Up to 10 eV, the mean ε₂, smoothed by 0.1 eV, has peaks of 5.0 at 3.8 eV and 7.0 at 4.8 eV.", "Sunlight (AM1.5G) offers 1.5 mA/cm² above the band gap of 3.07 eV, of which a film 500 nm thick on a mirror, with no reflection at its front, absorbs 1.2. With only the radiative loss of a perfect absorber with that gap, a film's efficiency would be 3.0%."]}, "run_times": {"this_property": ["HSE06 single point with band energies (58 atoms, 2×2×2 k-mesh, bands at 3 k-points): 2.0 min on 32 vCPUs (Intel Xeon).", "r²SCAN single point with independent-particle optics (58 atoms, 3×3×3 k-mesh, 519 bands, k·p interpolation between the k-points): 1.8 min on 16 vCPUs (Intel Xeon).", "r²SCAN single point with independent-particle optics (58 atoms, 3×3×3 k-mesh, 1 k-point for the optics, 84 empty bands): 84 s on 16 vCPUs (Intel Xeon).", "Together these used 1.9 vCPU-hours."]}}